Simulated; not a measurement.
{"formula": "Sr4As2O", "space_group": "I4/mmm", "property": "effective masses", "method": {"name": "r²SCAN+rVV10 without spin–orbit coupling or phonons, as the bare bands' conductivity masses, averaged over each edge's carriers at 300 K", "program": "The DFT code and BoltzTraP2 26.3.1", "known_error": "In our tests against HSE06 with spin–orbit coupling, r²SCAN's mean masses were 8% off for the electrons of 12 semiconductors and 13% off for the holes of nine, which were mostly too light."}, "notes": ["A carrier's mass is the harmonic mean over directions.", "The distance to the next band is the least at one k-point, among the states within 0.1 eV of the edge.", "Coordinates of k are in the reciprocal axes of the conventional cell.", "The remaining notes are on the crystal's structure and ground state.", "The gap in r²SCAN+rVV10 is typically 20 to 30% too narrow, by our tests."], "structure": {"cell": {"a": 4.827, "c": 16.286}, "sites": [["Sr", "4c", 0, 0.5, 0], ["Sr", "4e", 0, 0, 0.1731], ["As", "4e", 0, 0, 0.3639], ["O", "2a", 0, 0, 0]], "relaxed_in": "r²SCAN+rVV10", "starting_structure": "a calculated one from the Materials Project"}, "values": {"electron_mass_mₑ": 0.31, "electron_masses_by_direction_mₑ": {"in the ab plane": 0.23, "along c": 0.88}, "electron_density_of_states_mass_mₑ": 0.35, "effective_density_of_conduction_states_at_300_K_per_cm3": 5.1e+18, "conduction_bottom_at": "zone-boundary point k = (0, 0, 1)", "distance_to_the_next_conduction_band_eV": 0.64, "hole_mass_mₑ": 0.99, "hole_masses_by_direction_mₑ": {"in the ab plane": 0.94, "along c": 1.1}, "hole_density_of_states_mass_mₑ": 2.3, "effective_density_of_valence_states_at_300_K_per_cm3": 8.6e+19, "valence_top_at": "Γ", "distance_to_the_next_valence_band_eV": 0.0}, "ground_state": {"method": "r²SCAN+rVV10", "program": "dft", "energy_above_hull_meV_per_atom": 0, "magnetic_order": "none"}, "run_times": {"this_property": ["r²SCAN+rVV10 single point with band energies, 3 runs (7 atoms, 75 k-points): from 4 s (bands at 1 k-point) to 22 s (bands at 104 k-points) on 4 vCPUs, summing to 42 s.", "r²SCAN+rVV10 single point with band energies, 4 runs (7 atoms, 75 k-points): from 6 s (bands at 245 k-points) to 21 s (bands at 320 k-points) on 16 vCPUs, summing to 45 s.", "BoltzTraP2, band interpolation and Boltzmann transport (7 atoms, 4 bands, 589 irreducible k-points): 11 s on 4 vCPUs (Intel Xeon).", "Together these used 16 vCPU-minutes."]}}